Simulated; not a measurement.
{"material": "R-3m Bi(0001) on P4/mmm MnPd(110)", "family": "joints between two conductors", "design": {"substrate": "MnPd", "film": "Bi", "fit": 1}, "method": "One abrupt interface between two stoichiometric slabs in vacuum, at 0 K, with the film strained to the substrate. Indices are on the axes of each space group's standard setting. Each crystal was relaxed beforehand in r²SCAN+rVV10 in VASP. The learned potential PET-MAD ranked its faces and endings, and with D3 chose the arrangement, and but for magnetic metals and some other magnets set the film's thinning and inner displacements and each slab's far face, which DFT holds as they are. r²SCAN+rVV10 in our DFT code (PAW, 480 eV, dipole correction) relaxed up to 6 Å on each side of the interface, and the same atoms of each slab alone, for up to three pairs of endings. The values are those of the pair with the highest work of separation less the cost of its two cuts, which is the potential's less what the bare slabs gain in DFT.", "check_against_measurements": {"summary": "The works were compared with published values for 30 pairs. The 6 pairs of solid elements, whose values rest on estimated surface energies, were 0.27 J/m² off (root mean square), but the 24 of a metal on a carbide, nitride or boride, mostly measured as liquid drops and then raised by 28% (the median by which the solid metals' calculated surface energies exceed their liquids' measured surface tensions), were 1.3 J/m² too high on average, and their differences hardly beat predicting none (1.15 against 1.26 J/m²). The work functions of 41 faces, nearly all of elements, were 0.31 eV off, and 0.11 eV too low on average. Works between other compounds, and the distance, are unchecked. About a fifth of the library was added after this comparison: most of its magnets, ordered alloys and semimetals, every crystal of over 24 atoms, and those with Pr, Nd or a noble gas.", "properties": {"work of separation": {"bar": "missed, with an error in a change of 1.18 J/m², against a bar of 0.45 and 1.44 for predicting no change", "least_change_taken_as_resolved": "1.45 J/m²"}, "contact potential": {"bar": "missed, with an error in a change of 0.41 eV, against a bar of 0.30 and 0.82 for predicting no change", "least_change_taken_as_resolved": "0.45 eV"}}}, "warnings": ["r²SCAN often makes a magnetic metal's moments too large, as it may MnPd's.", "Nothing tests how far the two crystals would react in time, or whether this interface could be grown. Other faces, endings or oxygen contents can give very different values."], "caution": "Some of these results are doubtful; see the notes after them.", "substrate": {"formula": "MnPd", "space_group": "P4/mmm", "lattice_lengths_A": [2.842, 2.842, 3.6], "face": "(110)", "cells_in_the_ending": 1, "outer_planes_before_relaxing": "MnPd, MnPd at 2.0 Å", "on_the_relaxed_bare_face": "each element's outermost atom lies at a depth of 0.0 Å for Mn and 0.1 Å for Pd", "bare_work_function_eV": 4.21}, "film": {"formula": "Bi", "space_group": "R-3m", "lattice_lengths_A": [4.524, 4.524, 12.052], "face": "(0001)", "cells_in_the_ending": 1, "outer_planes_before_relaxing": "Bi, Bi at 1.6 Å", "note": "The lattice lengths are the unstrained crystal's, and the bare levels the strained film's.", "bare_work_function_eV": 4.08}, "fit": "5 cells of Bi(0001) on 6 of MnPd(110), with [10-10] along [1-10], in 86.8 Å² and 102 atoms; the film is strained by +2.6% and −4.5% in the plane and +1.8% along its normal", "values": {"work_of_separation_J_per_m2": 1.37, "shortest_distance_across_A": 2.91, "contact_potential_eV": -0.13}, "standard_errors": {}, "definitions": {"work_of_separation_J_per_m2": "The energy to part the interface into two relaxed slabs, with the film still strained.", "shortest_distance_across_A": "The shortest distance between an atom of the substrate and one of the film.", "contact_potential_eV": "The film's work function less the substrate's, on the bare faces that join."}, "search": ["the learned potential PET-MAD, with D3's dispersion, relaxed 32 placings, and has a work of separation of 1.82 J/m² for this one", "MnPd ends, before relaxing and in one cell of its face, in MnPd, MnPd at 2.0 Å", "Bi ends, before relaxing and in one cell of its face, in Bi, Bi at 1.6 Å", "MnPd's (110) is (100) on the fcc-like axes that are often used for it", "the potential has no spin, and was given V in place of Mn", "in the search, magnetic MnPd kept its bulk's structure throughout"], "other_endings": [], "bonding": "shortest distance across 2.91 Å (Bi–Pd, the film's atom first); contacts within 1.17 times their covalent radii and 0.7 Å of both atoms' shortest: Bi–Pd 13.8 per nm² at 2.91–2.98 Å, Bi–Mn 13.8 per nm² at 2.93–3.20 Å", "magnetism": ["bulk MnPd is antiferromagnetic, with 4.1 µB on Mn, which came lowest from 6 collinear starts in VASP's r²SCAN before it was relaxed, by 89 meV for each magnetic atom; longer and non-collinear orders weren't tried, and the real crystal's may differ", "in our DFT code's spheres, which differ from VASP's, its magnetic atoms nearest the interface have 4.2 to 4.3 µB on Mn, against 4.3 µB on Mn at the bare face; inside the slab they have 4.1 µB on Mn", "MnPd's cells are counted as magnetic ones, and its slab's moments needn't cancel", "with spins started as in the bulk, the joined cell has 0.0 µB, and its parts 0.0"], "moments_of_the_structures_atoms_bohr_magnetons": [-0.07, -4.31, 4.11, -0.02, -0.0, -4.1, 4.1, 0.0, 0.02, -4.06, 4.3, 0.1, -0.07, -4.31, 4.11, -0.02, -0.0, -4.1, 4.11, 0.0, 0.04, -4.05, 4.15, 0.1, -0.07, -4.31, 4.11, -0.02, -0.0, -4.1, 4.11, 0.01, 0.03, -4.05, 4.18, 0.09, -0.07, -4.31, 4.11, -0.02, -0.0, -4.1, 4.09, 0.01, 0.03, -4.06, 4.25, 0.09, -0.07, -4.31, 4.11, -0.02, -0.0, -4.1, 4.09, 0.0, 0.03, -4.05, 4.24, 0.1, -0.07, -4.31, 4.11, -0.02, -0.0, -4.1, 4.11, 0.0, 0.02, -4.05, 4.19, 0.1, -0.0, 0.0, -0.0, -0.0, -0.02, -0.02, 0.0, -0.0, 0.0, 0.0, -0.07, -0.01, -0.0, 0.0, -0.02, -0.0, -0.0, -0.03, -0.0, 0.0, 0.01, -0.0, 0.03, -0.02, 0.0, -0.0, -0.0, 0.0, 0.06, -0.02], "structure": {"cell_A": [[0.0, 8.037, 0.0], [-10.799, -4.019, 0.0], [0.0, 0.0, 35.84]], "symbols": "Pd Mn Mn Pd Pd Mn Mn Pd Pd Mn Mn Pd Pd Mn Mn Pd Pd Mn Mn Pd Pd Mn Mn Pd Pd Mn Mn Pd Pd Mn Mn Pd Pd Mn Mn Pd Pd Mn Mn Pd Pd Mn Mn Pd Pd Mn Mn Pd Pd Mn Mn Pd Pd Mn Mn Pd Pd Mn Mn Pd Pd Mn Mn Pd Pd Mn Mn Pd Pd Mn Mn Pd Bi Bi Bi Bi Bi Bi Bi Bi Bi Bi Bi Bi Bi Bi Bi Bi Bi Bi Bi Bi Bi Bi Bi Bi Bi Bi Bi Bi Bi Bi", "substrate_atoms": 72, "positions_from_the_learned_potential_A": [[-5.4, 0.0, 6.71], [-7.2, 2.01, 6.71], [-7.2, 0.0, 8.72], [-5.4, 2.01, 8.72], [-5.4, 0.0, 10.73], [-7.2, 2.01, 10.73], [-7.2, 0.0, 12.74], [-5.4, 2.01, 12.74], [-5.4, 0.0, 14.75], [-7.2, 2.01, 14.75], [-7.2, 0.0, 16.76], [-5.4, 2.01, 16.76], [-5.4, 4.02, 6.71], [-7.2, -2.01, 6.71], [-7.2, 4.02, 8.72], [-5.4, -2.01, 8.72], [-5.4, 4.02, 10.73], [-7.2, -2.01, 10.73], [-7.2, 4.02, 12.74], [-5.4, -2.01, 12.74], [-5.4, 4.02, 14.75], [-7.2, -2.01, 14.75], [-7.2, 4.02, 16.76], [-5.4, -2.01, 16.76], [-1.8, 0.0, 6.71], [-3.6, 2.01, 6.71], [-3.6, 0.0, 8.72], [-1.8, 2.01, 8.72], [-1.8, 0.0, 10.73], [-3.6, 2.01, 10.73], [-3.6, 0.0, 12.74], [-1.8, 2.01, 12.74], [-1.8, 0.0, 14.75], [-3.6, 2.01, 14.75], [-3.6, 0.0, 16.76], [-1.8, 2.01, 16.76], [-1.8, 4.02, 6.71], [-3.6, 6.03, 6.71], [-3.6, 4.02, 8.72], [-1.8, 6.03, 8.72], [-1.8, 4.02, 10.73], [-3.6, 6.03, 10.73], [-3.6, 4.02, 12.74], [-1.8, 6.03, 12.74], [-1.8, 4.02, 14.75], [-3.6, 6.03, 14.75], [-3.6, 4.02, 16.76], [-1.8, 6.03, 16.76], [-9.0, 4.02, 6.71], [0.0, 2.01, 6.71], [0.0, 0.0, 8.72], [-9.0, -2.01, 8.72], [-9.0, 4.02, 10.73], [0.0, 2.01, 10.73], [0.0, 0.0, 12.74], [-9.0, -2.01, 12.74], [-9.0, 4.02, 14.75], [0.0, 2.01, 14.75], [0.0, 0.0, 16.76], [-9.0, -2.01, 16.76], [-9.0, -0.0, 6.71], [0.0, 6.03, 6.71], [0.0, 4.02, 8.72], [-9.0, 2.01, 8.72], [-9.0, -0.0, 10.73], [0.0, 6.03, 10.73], [0.0, 4.02, 12.74], [-9.0, 2.01, 12.74], [-9.0, -0.0, 14.75], [0.0, 6.03, 14.75], [0.0, 4.02, 16.76], [-9.0, 2.01, 16.76], [-0.7, 1.96, 29.13], [-2.86, 3.36, 27.5], [-2.86, 0.82, 24.93], [-0.69, 2.18, 23.26], [-5.67, 0.02, 20.88], [-3.64, 1.86, 18.95], [-5.02, 1.96, 29.13], [-7.18, 3.36, 27.5], [-7.18, 0.82, 24.93], [-5.0, 2.19, 23.27], [-8.85, -0.02, 20.94], [-7.2, 2.17, 18.92], [-2.86, 5.98, 29.13], [-5.02, -0.66, 27.5], [-5.02, 4.84, 24.93], [-2.86, 6.2, 23.27], [-7.2, -2.16, 18.91], [-3.63, 6.14, 18.93], [-9.34, 1.96, 29.13], [-0.7, 7.38, 27.5], [-0.7, 4.84, 24.93], [-9.36, 2.19, 23.27], [-2.13, 4.0, 20.72], [-10.75, 1.85, 18.96], [-7.18, -2.06, 29.13], [-9.34, -0.66, 27.5], [-9.34, -3.2, 24.93], [-7.18, -1.79, 23.32], [-1.44, -0.02, 20.73], [-10.76, -1.91, 18.93]], "relaxed_positions_A": [[-5.4, 0.0, 6.71], [-7.2, 2.01, 6.71], [-7.2, 0.0, 8.72], [-5.4, 2.01, 8.72], [-5.4, 0.0, 10.73], [-7.2, 2.01, 10.73], [-7.2, -0.0, 12.75], [-5.4, 2.01, 12.74], [-5.42, 0.0, 14.77], [-7.2, 2.0, 14.78], [-7.19, 0.0, 16.91], [-5.41, 2.03, 16.78], [-5.4, 4.02, 6.71], [-7.2, -2.01, 6.71], [-7.2, 4.02, 8.72], [-5.4, -2.01, 8.72], [-5.4, 4.02, 10.73], [-7.2, -2.01, 10.73], [-7.2, 4.02, 12.75], [-5.4, -2.0, 12.74], [-5.38, 4.02, 14.72], [-7.2, -2.0, 14.79], [-7.2, 4.02, 16.68], [-5.41, -2.02, 16.79], [-1.8, 0.0, 6.71], [-3.6, 2.01, 6.71], [-3.6, 0.0, 8.72], [-1.8, 2.01, 8.72], [-1.8, 0.0, 10.73], [-3.6, 2.01, 10.73], [-3.6, -0.0, 12.75], [-1.8, 2.01, 12.74], [-1.78, -0.0, 14.74], [-3.6, 2.01, 14.78], [-3.59, 0.0, 16.74], [-1.81, 2.01, 16.76], [-1.8, 4.02, 6.71], [-3.6, 6.03, 6.71], [-3.6, 4.02, 8.72], [-1.8, 6.03, 8.72], [-1.8, 4.02, 10.73], [-3.6, 6.03, 10.73], [-3.6, 4.02, 12.74], [-1.8, 6.03, 12.74], [-1.82, 4.02, 14.74], [-3.6, 6.03, 14.79], [-3.59, 4.02, 16.8], [-1.79, 6.03, 16.77], [-9.0, 4.02, 6.71], [0.0, 2.01, 6.71], [0.0, 0.0, 8.72], [-9.0, -2.01, 8.72], [-9.0, 4.02, 10.73], [0.0, 2.01, 10.73], [-0.0, -0.0, 12.74], [-9.0, -2.01, 12.74], [-9.02, 4.02, 14.73], [0.01, 2.01, 14.79], [-0.0, -0.01, 16.8], [-8.99, -2.02, 16.79], [-9.0, 0.0, 6.71], [0.0, 6.03, 6.71], [0.0, 4.02, 8.72], [-9.0, 2.01, 8.72], [-9.0, 0.0, 10.73], [0.0, 6.03, 10.73], [0.0, 4.02, 12.75], [-9.0, 2.0, 12.74], [-8.98, -0.0, 14.76], [0.01, 6.02, 14.79], [-0.01, 4.01, 16.74], [-8.98, 2.02, 16.78], [-0.75, 1.96, 29.15], [-2.91, 3.36, 27.53], [-2.9, 0.82, 24.95], [-0.72, 2.19, 23.3], [-5.79, 0.05, 20.72], [-3.65, 1.87, 19.09], [-5.07, 1.96, 29.15], [-7.23, 3.36, 27.53], [-7.22, 0.82, 24.95], [-5.05, 2.19, 23.29], [-8.94, -0.16, 20.96], [-7.21, 2.35, 19.09], [-2.91, 5.97, 29.15], [-5.07, -0.66, 27.53], [-5.06, 4.83, 24.95], [-2.92, 6.2, 23.31], [-7.25, -2.34, 19.09], [-3.6, 6.16, 19.07], [-9.39, 1.96, 29.15], [-0.75, 7.38, 27.53], [-0.74, 4.83, 24.95], [-9.4, 2.2, 23.3], [-2.2, 3.99, 20.76], [-10.74, 1.82, 19.1], [-7.23, -2.06, 29.15], [-9.39, -0.66, 27.53], [-9.38, -3.2, 24.95], [-7.24, -1.81, 23.31], [-1.46, -0.04, 20.72], [-10.81, -1.91, 19.06]], "largest_force_eV_per_A": 0.069}, "notes_on_the_results": {"warnings": ["Bi has few states at its Fermi level, which its faces, strain or doping can therefore move, and it's calculated without spin–orbit coupling.", "The joined cell has rearranged, moving an atom of Bi in Bi by 2.8 Å, and another search could end elsewhere."]}, "run_times": ["structure search with the learned potential PET-MAD and D3 (102 atoms): 131 s on 16 vCPUs (AMD EPYC).", "r²SCAN+rVV10 relaxation of a slab in our DFT code, 3 runs (30 to 102 atoms): 32 to 820 s each on 16 vCPUs (AMD EPYC).", "r²SCAN+rVV10 single point of a slab in our DFT code, 2 runs (72 to 102 atoms): 149 to 355 s each on 60 vCPUs (Intel Xeon).", "r²SCAN+rVV10 single point of a slab in our DFT code (30 atoms): 30 s on 16 vCPUs (AMD EPYC)."]}